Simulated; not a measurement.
{"conductor": "W (bcc)", "boundary": "Σ5 (310)[001] symmetric tilt boundary", "disorientation_deg": 36.9, "guest": "Al", "series": ["The resistance that guests add to the Σ5 (310)[001] symmetric tilt boundary of W (bcc)", "The resistance that Al adds to conductors' grain boundaries"], "method": "Landauer transmission at zero bias between two semi-infinite perfect crystals, from plane-wave PAW DFT in our DFT code, in r²SCAN, PBEsol, LAK (the meta-GGA of Lebeda, Aschebrock and Kümmel) and PBEsol+SOC (with spin–orbit coupling), all on one structure. The junction's potential comes from a slab of 49 atoms, with about 15 Å or more of each crystal, k-points that span 38 Å or more, a Gaussian smearing of 0.1 eV and no search for lower electronic states. Each crystal's potential comes from a bulk run of its own. The plane waves fade out smoothly around 330 eV in r²SCAN, 330 eV in PBEsol, 570 eV in LAK and 330 eV in PBEsol+SOC. The conductance per area, G, is averaged over the electrons' energies at 300 K, with the atoms at rest, and is summed over 2,054 inequivalent k-points in r²SCAN, which the program refined. With G₁ and G₂ the perfect crystals' ballistic conductances, the specific resistance is 1/G − (1/G₁ + 1/G₂)/2, a formula that takes the arriving electrons' directions to be randomised. 1 fΩ m² is 10⁻¹⁵ Ω m². Those sizes and methods are of the cell with 6.3 guests per nm². The clean boundary has the same cutoffs, in its own repeat.", "structure_found_by": "The clean boundary is flat, ordered and at 0 K. 2,115 trials on interatomic potentials, ranked by the learned potential PET-MAD, proposed its forms. r²SCAN relaxed the best in a periodic bicrystal, whose boundaries are about 13 Å apart, and this is the lowest that ended soundly, or the simplest that ties with it. It was then set between two perfect crystals at r²SCAN's lattice, which were held at the offset of that bicrystal's grains, and r²SCAN relaxed the 19 Å between them again, in a slab with about 7 Å or more of each. At 1.26 guests per nm², a learned potential proposed the guest's sites, r²SCAN relaxed 5 of them, and the lowest sound one was taken. Each denser cell starts from that site in a smaller repeat, with no new search, so it needn't be the lowest form at its coverage, and whether it would form wasn't calculated. Every cell was relaxed as a bicrystal with guests at one of its two boundaries, whose grains could part and slide, and then between perfect crystals as the clean one was. The guests are an ordered array, and not a random one. The dilute guest had no moment over 0.1 μB, so no cell has spin.", "tests": "On 15 ordered grain boundaries in 11 conductors, 25 Å of each crystal in the slab changed the resistance by at most 0.5%. Relaxing a region about 10 Å thicker around each of those boundaries changed its resistance by at most 2%. As a second code, SIESTA with TBtrans repeated 200 of our smaller ordered boundaries in PBEsol, on the same structures and by the same formula. Of those, 95 had a guest, and 183 were drawn at random. It gave no result on 2 more. Our DFT code's whole resistance differed from SIESTA's by a median 1.3%, and by at most 20%. In seven null tests, in which the guest was the host's own atom in a shaken supercell, the resistance came within 1.5% of the clean boundary's, and our margin for a real change is twice that. Without the refined run, what the guests add in the main method moved by a median 0.2% of the clean boundary's resistance, and by at most 3%, in 51 cells of 19 cases. A null test at copper's coherent twin was then 3.6% off, so without that run the margin is 7% at a boundary that reflects under a tenth.", "lab_check": "We found no usable measurement of what a known amount of an impurity adds to a boundary's resistance. On elemental metals' clean boundaries this method missed its lab check, as in earlier studies, since real polycrystals resisted up to several times as much.", "the_dilute_site": {"about": "In r²SCAN, PBEsol and RPBE, on r²SCAN's structures, scaled to each method's lattice, at a fixed length and at 0 K. A negative energy favours the boundary over the guest's lowest site in the bulk. In 20 tests, twice the area moved such an energy by about 0.04 eV on average (3 to 6% of the mean size), and by 0.2 eV at most. The lab check above isn't of these energies.", "sort": "in place of W", "distance_from_the_boundary's_plane_A": 1.29, "segregation_energy_eV": {"r²SCAN": -0.42, "PBEsol": -0.36, "RPBE": -0.36}}, "by_coverage": [{"guests_per_nm2": 1.26, "guests'_spacing_along_their_rows_and_between_those_A": [9.4, 8.5], "doubts": ["Some of these results are doubtful; see the notes after them."], "results": {"r²SCAN": {"specific_resistance_fOhm_m2": 1.3, "conductance_per_fOhm_m2": 0.4088, "perfect_crystal's_ballistic_conductance_per_fOhm_m2": 0.871, "percent_of_channels_reflected": 53.0, "program's_estimate_of_the_k_sum's_error_in_the_conductance_percent": 0.7}, "PBEsol": {"specific_resistance_fOhm_m2": 1.18, "conductance_per_fOhm_m2": 0.4487, "perfect_crystal's_ballistic_conductance_per_fOhm_m2": 0.952, "percent_of_channels_reflected": 52.8, "program's_estimate_of_the_k_sum's_error_in_the_conductance_percent": 0.7}, "LAK": {"specific_resistance_fOhm_m2": 1.52, "conductance_per_fOhm_m2": 0.3542, "perfect_crystal's_ballistic_conductance_per_fOhm_m2": 0.765, "percent_of_channels_reflected": 53.7, "program's_estimate_of_the_k_sum's_error_in_the_conductance_percent": 0.8}, "PBEsol+SOC": {"specific_resistance_fOhm_m2": 1.44, "conductance_per_fOhm_m2": 0.3732, "perfect_crystal's_ballistic_conductance_per_fOhm_m2": 0.807, "percent_of_channels_reflected": 53.7, "program's_estimate_of_the_k_sum's_error_in_the_conductance_percent": 0.9}}, "clean_boundary's_specific_resistance_fOhm_m2": {"r²SCAN": 1.13, "PBEsol": 1.03, "LAK": 1.28, "PBEsol+SOC": 1.24}, "added_resistance_fOhm_m2": {"r²SCAN": 0.16, "PBEsol": 0.15, "LAK": 0.23, "PBEsol+SOC": 0.2}, "added_as_percent_of_the_clean": {"r²SCAN": 14, "PBEsol": 15, "LAK": 18, "PBEsol+SOC": 16}, "agreement": "All 4 methods with a value have it raise the resistance, by 14% to 18%.", "in_r²SCAN": {"guest's_neighbours_within_1.25_times_its_shortest_bonds_A": {"W": [2.59, 2.66, 2.68, 2.7, 2.73, 2.74, 3.02, 3.02, 3.05, 3.06, 3.24]}, "widening_over_the_clean_boundary_A": -0.01, "grains'_slide_from_the_start_A": 0.03, "largest_change_in_a_distance_under_3.5_A_from_the_start_A": 0.01, "guest's_Bader_charge_e": 1.58}, "notes_on_the_results": {"doubts": ["In r²SCAN and PBEsol and LAK and PBEsol+SOC this cell or the clean one lacks the second, refined self-consistent run, so their difference is less sure."]}}, {"guests_per_nm2": 3.15, "guests'_spacing_along_their_rows_and_between_those_A": [5.3, 6.0], "doubts": ["Some of these results are doubtful; see the notes after them."], "results": {"r²SCAN": {"specific_resistance_fOhm_m2": 1.49, "conductance_per_fOhm_m2": 0.3783, "perfect_crystal's_ballistic_conductance_per_fOhm_m2": 0.871, "percent_of_channels_reflected": 56.6, "program's_estimate_of_the_k_sum's_error_in_the_conductance_percent": 0.8}, "PBEsol": {"specific_resistance_fOhm_m2": 1.36, "conductance_per_fOhm_m2": 0.4145, "perfect_crystal's_ballistic_conductance_per_fOhm_m2": 0.952, "percent_of_channels_reflected": 56.5, "program's_estimate_of_the_k_sum's_error_in_the_conductance_percent": 0.7}, "LAK": {"specific_resistance_fOhm_m2": 1.78, "conductance_per_fOhm_m2": 0.3247, "perfect_crystal's_ballistic_conductance_per_fOhm_m2": 0.767, "percent_of_channels_reflected": 57.6, "program's_estimate_of_the_k_sum's_error_in_the_conductance_percent": 0.7}, "PBEsol+SOC": {"specific_resistance_fOhm_m2": 1.69, "conductance_per_fOhm_m2": 0.3411, "perfect_crystal's_ballistic_conductance_per_fOhm_m2": 0.807, "percent_of_channels_reflected": 57.7, "program's_estimate_of_the_k_sum's_error_in_the_conductance_percent": 0.8}}, "clean_boundary's_specific_resistance_fOhm_m2": {"r²SCAN": 1.13, "PBEsol": 1.03, "LAK": 1.28, "PBEsol+SOC": 1.24}, "added_resistance_fOhm_m2": {"r²SCAN": 0.36, "PBEsol": 0.33, "LAK": 0.49, "PBEsol+SOC": 0.45}, "added_as_percent_of_the_clean": {"r²SCAN": 32, "PBEsol": 33, "LAK": 38, "PBEsol+SOC": 37}, "agreement": "All 4 methods with a value have it raise the resistance, by 32% to 38%.", "in_r²SCAN": {"guest's_neighbours_within_1.25_times_its_shortest_bonds_A": {"W": [2.57, 2.64, 2.66, 2.71, 2.72, 2.74, 2.95, 2.99, 3.04, 3.05]}, "widening_over_the_clean_boundary_A": -0.04, "grains'_slide_from_the_start_A": 0.15, "largest_change_in_a_distance_under_3.5_A_from_the_start_A": 0.09, "guest's_Bader_charge_e": 1.59}, "notes_on_the_results": {"doubts": ["In r²SCAN and PBEsol and LAK and PBEsol+SOC this cell or the clean one lacks the second, refined self-consistent run, so their difference is less sure."]}}, {"guests_per_nm2": 6.3, "guests'_spacing_along_their_rows_and_between_those_A": [3.2, 5.0], "doubts": ["Some of these results are doubtful; see the notes after them."], "results": {"r²SCAN": {"specific_resistance_fOhm_m2": 2.33, "conductance_per_fOhm_m2": 0.2871, "perfect_crystal's_ballistic_conductance_per_fOhm_m2": 0.87, "percent_of_channels_reflected": 67.0, "program's_estimate_of_the_k_sum's_error_in_the_conductance_percent": 0.7}, "PBEsol": {"specific_resistance_fOhm_m2": 2.17, "conductance_per_fOhm_m2": 0.3103, "perfect_crystal's_ballistic_conductance_per_fOhm_m2": 0.95, "percent_of_channels_reflected": 67.3, "program's_estimate_of_the_k_sum's_error_in_the_conductance_percent": 0.8}, "LAK": {"specific_resistance_fOhm_m2": 2.48, "conductance_per_fOhm_m2": 0.2642, "perfect_crystal's_ballistic_conductance_per_fOhm_m2": 0.766, "percent_of_channels_reflected": 65.5, "program's_estimate_of_the_k_sum's_error_in_the_conductance_percent": 0.8}, "PBEsol+SOC": {"specific_resistance_fOhm_m2": 2.62, "conductance_per_fOhm_m2": 0.2592, "perfect_crystal's_ballistic_conductance_per_fOhm_m2": 0.807, "percent_of_channels_reflected": 67.9, "program's_estimate_of_the_k_sum's_error_in_the_conductance_percent": 0.8}}, "clean_boundary's_specific_resistance_fOhm_m2": {"r²SCAN": 1.13, "PBEsol": 1.03, "LAK": 1.28, "PBEsol+SOC": 1.24}, "added_resistance_fOhm_m2": {"r²SCAN": 1.2, "PBEsol": 1.14, "LAK": 1.19, "PBEsol+SOC": 1.38}, "added_as_percent_of_the_clean": {"r²SCAN": 106, "PBEsol": 111, "LAK": 93, "PBEsol+SOC": 111}, "agreement": "All 4 methods with a value have it raise the resistance, by 93% to 111%.", "in_r²SCAN": {"guest's_neighbours_within_1.25_times_its_shortest_bonds_A": {"W": [2.56, 2.56, 2.59, 2.6, 2.6, 2.66, 2.66, 2.74, 2.95], "Al": [3.17, 3.17]}, "widening_over_the_clean_boundary_A": -0.29, "grains'_slide_from_the_start_A": 0.92, "largest_change_in_a_distance_under_3.5_A_from_the_start_A": 0.53, "guest's_Bader_charge_e": "left out, as the program doubted its basins"}, "notes_on_the_results": {"doubts": ["From its start at the searched site the grains slid by 0.9 Å, and neighbours' distances changed by up to 0.5 Å. So the boundary has changed its form, and the added resistance includes that.", "In r²SCAN and PBEsol and LAK and PBEsol+SOC this cell or the clean one lacks the second, refined self-consistent run, so their difference is less sure."]}}], "the_boundary": {"about": "In r²SCAN, for the clean boundary in the periodic bicrystal. A bond joins atoms within 3.83 Å. An atom is disturbed if its neighbours lie, as a root mean square, over a tenth of the shortest bond from their places in either grain.", "lattice_constants_A": [3.169, 3.169, 3.169], "energy_J_m2": 2.387, "excess_volume_A3_per_A2": 0.31, "repeat's_area_A2": 15.9, "the_boundary's_plane_is": "no mirror or glide plane", "disturbed_atoms_per_nm2": 31.5, "net_bonds_missing_per_nm2": 12.6, "shortest_distances_A": {"bicrystal": {"W–W": 2.57}, "bulk": {"W–W": 2.74}}}, "structure_at_6.3_guests_per_nm2": {"guest's_place_among_the_atoms_between_counted_from_0": 8, "repeat_in_the_plane_A": [[3.169, 0.0, 0.0], [1.5845, 5.0106, 0.0]], "lower_crystal": {"fills_the_heights_below_A": 3.669, "vectors_A": [[3.169, 0.0, 0.0], [-1.5845, 5.0106, 0.0], [-1.5845, 2.0042, 1.0021]], "atoms_A": [["W", 3.469, 3.526, 7.176]]}, "atoms_between_A": [["W", 3.469, 2.524, 4.165], ["W", 1.885, 4.529, 5.177], ["W", 1.885, 1.523, 6.173], ["W", 3.47, 3.517, 7.171], ["W", 0.301, 0.528, 8.164], ["W", 1.885, 2.509, 9.208], ["W", 3.47, 4.579, 10.094], ["W", 3.47, 1.379, 11.338], ["Al", 1.886, 3.47, 11.775], ["W", 3.471, 4.911, 13.25], ["W", 1.887, 2.819, 14.279], ["W", 0.303, 0.852, 15.217], ["W", 3.472, 3.84, 16.241], ["W", 1.888, 1.835, 17.247], ["W", 1.888, 4.851, 18.226], ["W", 3.473, 2.847, 19.238], ["W", 1.888, 0.84, 20.243], ["W", 1.889, 3.848, 21.24], ["W", 3.473, 1.846, 22.245]], "upper_crystal": {"fills_the_heights_above_A": 22.746, "vectors_A": [[-3.169, 0.0, 0.0], [1.5845, -5.0106, 0.0], [1.5845, -2.0042, 1.0021]], "atoms_A": [["W", 3.474, 2.848, 19.239]]}}, "run_times": ["r²SCAN relaxation between two leads, in our DFT code, 2 runs (33 atoms): 33 to 121 s each on 16 vCPUs (AMD EPYC, Intel Xeon).", "r²SCAN relaxation of a bicrystal and its third vector, in our DFT code, 2 runs (130 atoms): 16 to 19 s each on one H100.", "r²SCAN relaxation between two leads, in our DFT code, 2 runs (66 to 165 atoms): 153 to 885 s each on 32 vCPUs (Intel Xeon).", "r²SCAN transmission in our DFT code, 2 runs (98 to 245 atoms): 122 to 417 s each on one H100.", "PBEsol transmission in our DFT code, 2 runs (98 to 245 atoms): 122 to 386 s each on one H100.", "LAK transmission in our DFT code, 2 runs (98 to 245 atoms): 131 to 576 s each on one H100.", "PBEsol+SOC transmission in our DFT code, 4 runs (49 to 245 atoms): 241 to 2,268 s each on one H100.", "r²SCAN transmission in our DFT code, 2 runs (49 atoms): 762 to 1,776 s each on 16 vCPUs (AMD EPYC, AMD EPYC 9755).", "PBEsol transmission in our DFT code, 2 runs (49 atoms): 1,509 to 2,254 s each on 16 vCPUs (Intel Xeon).", "LAK transmission in our DFT code, 2 runs (49 atoms): 1,315 to 2,109 s each on 16 vCPUs (AMD EPYC, AMD EPYC 9755).", "r²SCAN relaxation of a bicrystal and its third vector, in our DFT code, 4 runs (26 to 52 atoms): 27 to 139 s each on 16 vCPUs (AMD EPYC 9755, Intel Xeon)."]}